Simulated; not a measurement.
{"formula": "Ti2O3", "space_group": "Cm", "property": "orbital make-up of the electronic states", "method": {"name": "r²SCAN+U (U = 1.4 eV on Ti), with Löwdin's projections of the states", "program": "our DFT code", "known_error": "In our tests on eleven compounds of Cr to Ni, VASP's U, which acts on other orbitals than our DFT code's, gave the d states 1 to 9 points more of the valence edge, in one made the lowest empty state another band's, and moved the d states' centre up by up to 0.4 eV and the anion's p down by up to 0.6 in the five where those were compared, while another choice of orbitals often changes a share by 10 to 60% of itself."}, "notes": ["Our DFT code projects the states on free atoms' orbitals, made orthogonal by Löwdin's method, and our own script averages over energy, so counts and shares are approximate.", "A shell's centre is the mean energy of the middle 80% of its filled states, over all its element's atoms, and its marks are the means around their 10% and 90% points. Its count includes its share of the bonds, so a formally empty shell has one too.", "What a shell has below the lowest energy that is counted, as in the 2s bands of N, O and F, is left out, so its count can be short.", "Energies are from the valence-band top, and states are counted down to −12 eV. A shell may have gaps between its marks, so its centre is a mean and needn't be a level. Weight in a distant band can pull a mark far out, and the centre too.", "The U lowers the filled states of the shell that it acts on and raises the empty ones, so these figures depend on its size.", "The shares of the highest filled and the lowest empty state are means over any states that are degenerate with them. Those within 0.3 eV can differ, since a flatter band nearby can outweigh that state.", "The rest of the states lies in shells that aren't named, such as most elements' outer s, or in no orbital, as between the atoms. Most metals' empty p shells aren't projected on, so their neighbours' counts and shares take in part of that weight.", "The remaining notes are on the crystal's structure and ground state.", "r²SCAN+U can choose the wrong magnetic order, or give one to a crystal that really has none.", "A U can give moments to a compound with one d electron that really has none, as it does the metal SrVO₃, and VO₂, whose ions really pair."], "caution": "The crystal's structure or ground state is in some doubt; see the notes after the results.", "structure": {"cell": {"a": 13.804, "b": 3.092, "c": 5.19, "beta": 94.69}, "sites": [["Ti", "2a", 0, 0, 0], ["Ti", "2a", 0.1583, 0, 0.4226], ["Ti", "2a", 0.3681, 0, 0.4706], ["Ti", "2a", 0.7082, 0, 0.9319], ["O", "2a", 0.1176, 0, 0.7681], ["O", "2a", 0.2599, 0, 0.1667], ["O", "2a", 0.4338, 0, 0.806], ["O", "2a", 0.5992, 0, 0.1915], ["O", "2a", 0.7595, 0, 0.5928], ["O", "2a", 0.9352, 0, 0.3081]], "relaxed_in": "r²SCAN+U (U = 1.4 eV on Ti)", "starting_structure": "a calculated one from the Open Quantum Materials Database"}, "values": {"filled_shells": {"Ti 3d": {"electrons_per_atom": 2.1, "centre_eV": -3.5, "lower_mark_eV": -6.8, "upper_mark_eV": -0.2}, "O 2p": {"electrons_per_atom": 5.0, "centre_eV": -5.17, "lower_mark_eV": -6.9, "upper_mark_eV": -3.6}}, "shares_within_0.3_eV_of_the_valence_band_top_percent": {"Ti 3d": 86, "O 2p": 12, "the rest": 1}, "shares_within_0.3_eV_of_the_conduction_band_bottom_percent": {"Ti 3d": 88, "O 2p": 9, "the rest": 3}, "shares_of_the_highest_filled_state_percent": {"Ti 3d": 85, "O 2p": 13, "the rest": 2}, "shares_of_the_lowest_empty_state_percent": {"Ti 3d": 89, "O 2p": 8, "the rest": 4}}, "ground_state": {"method": "r²SCAN+U", "program": "our DFT code", "energy_above_hull_meV_per_atom": 34, "magnetic_order": "antiferromagnetic"}, "notes_on_the_results": {"notes": ["The remaining notes are on the crystal's structure and ground state.", "The crystal lies 34 meV per atom above another structure of this formula, one from OQMD in space group Immm.", "Another structure of this formula, one from the Materials Project in space group C2/c, lies 23 meV per atom below the crystal.", "The electrons with a U may settle in several states, and this is the lowest that a search found in this cell."]}, "run_times": {"this_property": ["Our DFT code, r²SCAN+U single point with density of states (20 atoms, 150 k-points, 792-point k-mesh for the density of states, spin-polarised): 2.9 min on 16 vCPUs (AMD EPYC)."]}}